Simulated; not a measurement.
{"formula": "AgTcH2F8", "space_group": "P-1", "property": "effective masses", "method": {"name": "r²SCAN+rVV10 without spin–orbit coupling or phonons, as the bare bands' conductivity masses, averaged over each edge's carriers at 300 K", "program": "The DFT code and BoltzTraP2 26.3.1"}, "notes": ["A carrier's mass is the harmonic mean over directions.", "The distance to the next band is the least at one k-point, among the states within 0.1 eV of the edge.", "A density-of-states mass is that of one band with both spins which would hold as many carriers.", "The moments are held in their order, which a real crystal may have lost at 300 K. Another order, even of nearly the same energy, can halve or double a heavy mass.", "Values are capped at 50 mₑ. A heavier mass is only rough, and the interpolation's noise can make it far too light.", "Coordinates of k are in the reciprocal axes of the conventional cell.", "The remaining notes are on the crystal's structure and ground state.", "Without a U, the gap in r²SCAN+rVV10 of a compound with moments on an open d shell can be several times too narrow.", "r²SCAN+rVV10 can choose the wrong magnetic order, or give one to a crystal that really has none."], "caution": "Some of these results are doubtful; see the notes after them.", "structure": {"cell": {"a": 4.628, "b": 4.744, "c": 7.135, "alpha": 93.92, "beta": 93.79, "gamma": 107.94}, "sites": [["Ag", "1a", 0, 0, 0], ["Tc", "1b", 0, 0, 0.5], ["H", "2i", 0.3119, 0.5515, 0.8337], ["F", "2i", 0.2161, 0.2173, 0.318], ["F", "2i", 0.2449, 0.76, 0.4989], ["F", "2i", 0.251, 0.2507, 0.7134], ["F", "2i", 0.3384, 0.7024, 0.9354]], "relaxed_in": "r²SCAN+rVV10", "starting_structure": "a calculated one from the Alexandria database"}, "values": {"electron_mass_mₑ": 36, "electron_masses_by_direction_mₑ": {"at 5° from a": 21, "at 11° from c": 44, "at 10° from the normal to the ac plane": "over 50"}, "electron_density_of_states_mass_mₑ": 16, "effective_density_of_conduction_states_at_300_K_per_cm3": 1.6e+21, "conduction_bottom_at": "near k = (−0.53, 0.3, 0.5)", "distance_to_the_next_conduction_band_of_its_spin_eV": 3.5, "distance_to_the_conduction_bottom_of_the_other_spin_eV": 0.86, "hole_mass_mₑ": 4.2, "hole_masses_by_direction_mₑ": {"along c": 1.8, "at 13° from [110]": 9.8, "at 10° from [1−10]": 20}, "hole_density_of_states_mass_mₑ": 3.6, "effective_density_of_valence_states_at_300_K_per_cm3": 1.7e+20, "valence_top_at": "zone-boundary point k = (0.5, 0, 0)", "distance_to_the_next_valence_band_of_its_spin_eV": 0.25, "distance_to_the_valence_top_of_the_other_spin_eV": 0.26}, "ground_state": {"method": "r²SCAN+rVV10", "program": "dft", "energy_above_hull_meV_per_atom": 38, "magnetic_order": "ferromagnetic", "kind_of_order_is_decided_in_this_method": false}, "notes_on_the_results": {"notes": ["Electrons, whose edge lies at a point near k = (−0.53, 0.3, 0.5): 21.4 mₑ at 5° from a, 44.2 at 11° from c and 73 at 10° from the normal to the ac plane, with a harmonic mean of 36.1. Their density-of-states mass, that of one band with both spins which would hold as many carriers as all their valleys do, is 16.2 mₑ. At the edge's own wavevector, the next band of its spin lies 3.77 eV higher. Among the states within 0.1 eV of the edge, that vertical distance falls to about 3.50 eV. The other spin's edge lies about 0.86 eV higher.", "HSE06 puts the conduction bottom at zone-boundary point k = (−0.5, 0.5, 0.5), so the electrons' masses may differ from these.", "The gap of these bands, 0.29 eV, is well under HSE06's, 1.72, so their edges may be other states than the real ones, or have other shapes.", "The remaining notes are on the crystal's structure and ground state.", "The magnetic order is undecided, since the lowest states are too close to rank with confidence.", "The gap depends on the order: in r²SCAN+rVV10 and on the same k-points, another state, with opposed spins and no net moment, has a gap that is 0.11 eV wider."], "on_the_method": {"known_error": "We have no test on magnets or on bands as narrow as its electrons' and holes', whose masses depend strongly on the functional, and whose real carriers often hop as small polarons."}}, "run_times": {"this_property": ["r²SCAN+rVV10 single point with band energies, 5 runs (12 atoms, 320 k-points, spin-polarised): from 25 s (bands at 320 k-points) to 50 s (bands at 190 k-points) on 16 vCPUs (Intel Xeon), summing to 2.7 min.", "BoltzTraP2, band interpolation and Boltzmann transport (12 atoms, 4 bands, 447 irreducible k-points): 5 s on 4 vCPUs (AMD EPYC).", "Together these used 44 vCPU-minutes."]}}